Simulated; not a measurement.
{"formula": "Pd2PtSb4", "space_group": "C2/m", "property": "relaxed structure and formation energy", "method": {"name": "r²SCAN", "program": "our DFT code", "known_error": "On compounds other than oxides and halides in our tests, it missed measured formation enthalpies by 0.06 eV per atom and volumes by 1.6% on average. Its competing phases and elements may have used any of our builds. Put on one zero, their energies agreed within 0.13 meV per atom in nine of ten, but about one magnetic run in fifty ended in another state."}, "notes": ["A learned potential took the relaxation's first steps, and DFT finished it. No distortion of lower symmetry was looked for, except any that an order of spins or orbitals brings, so the crystal may be unstable against one.", "The values with spin–orbit coupling rest on a further run, with no atom moved. All the others leave it out. In our tests on six compounds, our DFT code and VASP differed by 0.01 eV per atom on average in the coupling's effect on the formation energy.", "The hull is built from a list of measured and predicted phases of these elements, in the same method. Most of those were relaxed by a learned potential and then loosely by DFT, which in a few left the potential's cell as it was.", "In our tests the cohesive energies of 22 transition metals missed by 0.4 eV per atom on average, and a compound carries its elements' errors in proportion.", "The states at the Fermi level are averaged over about 0.1 eV.", "A label such as Sb1 counts that element's sites, in the structure's order.", "The formation energy is relative to fcc Pd (ferromagnetic in r²SCAN, unlike the real metal; the moments lower that metal by about 10 meV per Pd atom), fcc Pt and rhombohedral Sb.", "Our list of phases has no other structure of this formula, so none was compared."], "structure": {"cell": {"a": 12.599, "b": 4.12, "c": 6.881, "beta": 119.72}, "sites": [["Pd", "4i", 0.2686, 0, 0.2919], ["Pt", "2a", 0, 0, 0], ["Sb", "4i", 0.1084, 0, 0.4565], ["Sb", "4i", 0.3645, 0, 0.0168]], "relaxed_in": "r²SCAN", "before_relaxation": {"source": "a calculated one from the Alexandria database", "space_group": "C2/m", "cell": {"a": 12.68, "b": 4.165, "c": 6.897, "beta": 119.83}, "sites": [["Pd", "4i", 0.2685, 0, 0.2934], ["Pt", "2a", 0, 0, 0], ["Sb", "4i", 0.1071, 0, 0.4571], ["Sb", "4i", 0.3645, 0, 0.0173]]}}, "values": {"formation_energy_eV_per_atom": -0.388, "energy_above_hull_meV_per_atom": 84, "cohesive_energy_eV_per_atom": 3.83, "band_gap_eV": 0.0, "states_at_fermi_level_per_eV_per_atom": 0.35, "unenhanced_sommerfeld_coefficient_mJ_per_K2_per_mol_of_atoms": 0.83, "density_g_per_cm3": 9.58, "volume_Å3_per_atom": 22.15, "magnetic_order": "none", "formation_energy_with_spin_orbit_eV_per_atom": -0.375, "band_gap_with_spin_orbit_eV": 0.0, "states_at_fermi_level_with_spin_orbit_per_eV_per_atom": 0.36, "dimensions_of_bonding": 3, "is_polar": false, "nearest_neighbours_Å": {"Pd–Sb": 2.64, "Pt–Sb": 2.71}, "neighbours": {"Pd": "6 Sb at 2.64 to 2.83 Å and 1 Pt at 2.96 Å", "Pt": "6 Sb (4 at 2.71 and 2 at 2.73 Å) and 2 Pd at 2.96 Å", "Sb1": "3 Pd (2 at 2.64 and 1 at 2.76 Å), 1 Pt at 2.73 Å and 1 Sb at 3.07 Å", "Sb2": "3 Pd (1 at 2.70 and 2 at 2.83 Å) and 2 Pt at 2.71 Å"}, "shortest_distances_of_other_pairs_Å": {"Pd–Pd": 3.74}, "lowest_mixture_of_other_formulas": [{"formula": "PdSb", "space_group": "P6_3/mmc", "share_of_atoms": 0.571, "formation_energy_eV_per_atom": -0.429, "structure_is_from": "the Materials Project"}, {"formula": "PtSb2", "space_group": "Pa-3", "share_of_atoms": 0.429, "formation_energy_eV_per_atom": -0.53, "structure_is_from": "the Materials Project"}], "energy_above_that_mixture_meV_per_atom": 84}, "notes_on_the_results": {"notes": ["No lower state came from starting with parallel spins."]}, "run_times": {"relaxation_and_ground_state": ["The learned potential PET-MAD, first guess at the structure, which DFT may not use (7 atoms): 14 s on 4 vCPUs (AMD EPYC).", "Our DFT code, r²SCAN single point, 5 runs (7 atoms): from 9 s (225 k-points, light settings) to 25 s (560 k-points) on 4 vCPUs (AMD EPYC), summing to 78 s.", "Our DFT code, r²SCAN relaxation, 2 runs (7 atoms, 5 steps): 11 s (270 k-points) and 17 s (560 k-points) on 16 vCPUs (AMD EPYC).", "Our DFT code, r²SCAN single point with band energies (7 atoms, 288 k-points, bands at 414 k-points): 14 s on 16 vCPUs (AMD EPYC).", "Our DFT code, r²SCAN single point with density of states (7 atoms, 135 k-points, 1,080-point k-mesh for the density of states): 9 s on 16 vCPUs (AMD EPYC).", "Our DFT code, r²SCAN+SOC single point with density of states (7 atoms, 135 k-points, 1,080-point k-mesh for the density of states): 32 s on 16 vCPUs (AMD EPYC).", "Together these used 28 vCPU-minutes."]}}